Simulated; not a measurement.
{"formula": "LaAs2", "space_group": "P2_1/c", "property": "point defect", "of": {"defect": "Ge on As's site", "site": ["As", "4e", 0.284, 0.6228, 0.4506]}, "method": {"name": "HSE06 supercell at one k-point, with the atoms held where r²SCAN+rVV10 left them after a search in PBEsol, and corrected for its size", "program": "VASP 6.6.1, with our DFT code for the band gap and the permittivities, our DFT code for the step to the valence-band top, and pydefect 0.10.1 for the correction", "known_error": "Only two deep acceptors' levels were checked, which were 0.06 and 0.13 eV deeper than measured. Any check of this hybrid's levels against measurement, here or in the notes, used r²SCAN's step from the supercell's highest filled level to the valence-band top. None was repeated with the hybrid's own step, which is used here. That step is calculated in our DFT code, and is taken to be the same in VASP."}, "notes": ["Only the nearest neighbours are listed, so longer bonds may be left out."], "caution": "Some of these results are doubtful; see the notes after them.", "structure": {"cell": {"a": 4.24, "b": 6.935, "c": 10.683, "beta": 106.6}, "sites": [["La", "4e", 0.0877, 0.1847, 0.361], ["As", "4e", 0.284, 0.6228, 0.4506], ["As", "4e", 0.4649, 0.15, 0.6704]], "relaxed_in": "r²SCAN+rVV10", "starting_structure": "a calculated one from the Materials Project"}, "values": {"host_band_gap_eV": 0.4, "stable_charges": [0, -1], "transition_levels": [{"charges": "0/-1", "above_valence_band_eV": 0.12, "below_conduction_band_eV": 0.28}]}, "ground_state": {"method": "r²SCAN+rVV10", "program": "our DFT code", "energy_above_hull_meV_per_atom": 0, "magnetic_order": "none"}, "notes_on_the_results": {"notes": ["Charges from +1 to −1 were calculated, in a supercell of 48 atoms whose images lie 11.0 Å apart. There, at one mean-value k-point, away from Γ, VASP relaxed ten defect structures with PBEsol, and then, with r²SCAN+rVV10, the best at each charge that the defect held. A relaxation stops, often at its first step in the second functional, once it is predicted to gain under 4 meV more in the first or 8 meV in the second, and that gain is counted. One that runs out of steps may have up to 50 meV left. The size correction (after Kumagai and Oba) uses a static permittivity of 19 to 27 by axis. Of two sites it is on the one that is lowest at a charge of −1, by 0.41 eV in PBEsol. Its other charges were started only there, and on another site its levels may differ.", "VASP then ran HSE06 on three of the defect's structures and on the perfect cell, with the atoms held. Those are the states that were stable in r²SCAN or might become so, and the hybrid hasn't tested any other charge. The valence-band top is the perfect cell's highest level, moved by HSE06's own step from its k-point to the true top, and the gap of 0.4 eV is HSE06's by our DFT code. The step from the perfect cell's highest filled level to the valence-band top is 0.55 eV, by two HSE06 runs in our DFT code on r²SCAN+rVV10's structures: the perfect supercell at its one k-point, and the crystal's own cell on a k-mesh. Having only one k-point shifts that level, usually downwards through the exact exchange, and counting the step from it cancels that error.", "As the Fermi level rises through the gap, the defect's charge goes from 0 to −1. (0/−1) lies 0.12 eV above the valence-band top and 0.28 eV below the conduction-band bottom. No positive state was found to be stable in the gap (though the crossing (+1/0) lies only 0.08 eV inside the valence band).", "Counting from the valence-band top, the study from r²SCAN+rVV10's energies, in the same gap, has (0/−1) at 0.14 eV.", "At a charge of −1, it has 2 As at 2.53 Å, where As had 2 As at 2.46 to 2.50 Å. At a charge of 0, with one unpaired electron and 37% of the atoms' spin on one Ge, it has 2 As at 2.47 to 2.52 Å, where As had 2 As at 2.46 to 2.50 Å.", "Much of the conduction-band bottom lies on La, whose 4f levels r²SCAN+rVV10 misplaces, so the defect's levels are less sure than usual.", "The remaining notes are on the crystal's structure and ground state.", "In r²SCAN+rVV10, a gap as narrow as this crystal's is often half the real one, or less."]}, "run_times": {"this_property": ["Our DFT code, r²SCAN single point, 2 runs (12 atoms): 11 s (36 k-points) and 24 s (126 k-points) on 4 vCPUs (AMD EPYC).", "Our DFT code, r²SCAN single point with band energies, 2 runs (12 atoms, 72 k-points): 12 s (bands at 47 k-points) and 20 s (bands at 157 k-points) on 16 vCPUs (AMD EPYC).", "Our DFT code, r²SCAN single point with band energies (12 atoms, 72 k-points, bands at 10 k-points): 15 s on 4 vCPUs (AMD EPYC).", "Our DFT code, HSE06 single point with band energies (12 atoms, 48 k-points, bands at 7 k-points): 5.4 min on 16 vCPUs (Intel Xeon).", "Our DFT code, r²SCAN single point with band energies (12 atoms, 72 k-points, bands at 4 k-points): 26 s on 4 vCPUs (Intel Xeon).", "Our DFT code, r²SCAN DFPT Γ-point phonons, permittivity and Born charges with their ground state (12 atoms, 72 k-points, further k-points of its own for the field's response): 2.4 min on 16 vCPUs (Intel Xeon).", "pydefect, finite-size charge corrections, 11 runs: 2 to 3 s each on 4 vCPUs (AMD EPYC), summing to 23 s.", "Our DFT code, HSE06 single point of the perfect supercell for the step to the valence-band top (48 atoms, 1 k-point): 14 s on 16 vCPUs (Intel Xeon).", "Our DFT code, HSE06 single point with band edges for the step to the valence-band top (12 atoms, 72 k-points): 28 s on 16 vCPUs (Intel Xeon).", "Its runs, timed or not, include those on the perfect crystal, and the semilocal search for the defect's structures."]}}